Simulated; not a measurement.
{"formula": "Bi4Te3S3", "space_group": "R3m", "property": "electric field gradients and quadrupole couplings", "method": {"name": "r²SCAN+rVV10", "program": "dft", "known_error": "These runs use's own PAW data, which differ from the ground state's."}, "notes": ["Spin–orbit coupling is left out, which can move the gradients at and beside Bi and Te. In our tests it moved some heavy elements' by next to nothing, and Bi's in Bi₂Se₃ by over half.", "The remaining notes are on the crystal's structure and ground state.", "Without spin–orbit coupling, the gap in r²SCAN+rVV10 of a compound of Pb, Bi or Po can be far wider than the real one, as it is in PbTe and Bi₂Te₃.", "With spin–orbit coupling a gap in r²SCAN+rVV10 is usually too narrow, so it needn't be nearer the real one than the gap without."], "values": {"sites": {"Bi1": {"Vzz_1e21_V_per_m2": 3.66, "asymmetry": 0.0, "Vzz_axis": "along c", "isotope": "209Bi", "quadrupole_coupling_size_MHz": 37.3, "highest_NQR_line_MHz": 6.22}, "Bi2": {"Vzz_1e21_V_per_m2": 0.49, "asymmetry": 0.0, "Vzz_axis": "along c", "isotope": "209Bi", "quadrupole_coupling_size_MHz": 4.96, "highest_NQR_line_MHz": 0.826}, "Bi3": {"Vzz_1e21_V_per_m2": 0.84, "asymmetry": 0.0, "Vzz_axis": "along c", "isotope": "209Bi", "quadrupole_coupling_size_MHz": 8.52, "highest_NQR_line_MHz": 1.42}, "Bi4": {"Vzz_1e21_V_per_m2": 0.198, "asymmetry": 0.0, "Vzz_axis": "along c", "isotope": "209Bi", "quadrupole_coupling_size_MHz": 2.02, "highest_NQR_line_MHz": 0.337}, "Te1": {"Vzz_1e21_V_per_m2": 2.16, "asymmetry": 0.0}, "Te2": {"Vzz_1e21_V_per_m2": 0.68, "asymmetry": 0.0}, "Te3": {"Vzz_1e21_V_per_m2": 1.64, "asymmetry": 0.0}, "S1": {"Vzz_1e21_V_per_m2": 0.75, "asymmetry": 0.0, "isotope": "33S", "quadrupole_coupling_size_MHz": 1.25, "highest_NQR_line_MHz": 0.627}, "S2": {"Vzz_1e21_V_per_m2": -5.45, "asymmetry": 0.0, "isotope": "33S", "quadrupole_coupling_size_MHz": 9.15, "highest_NQR_line_MHz": 4.57}, "S3": {"Vzz_1e21_V_per_m2": 0.92, "asymmetry": 0.0, "isotope": "33S", "quadrupole_coupling_size_MHz": 1.54, "highest_NQR_line_MHz": 0.771}}}, "structure": {"cell": {"a": 4.197, "c": 59.629}, "sites": [["Bi", "3a", 0, 0, 0], ["Bi", "3a", 0, 0, 0.1012], ["Bi", "3a", 0, 0, 0.4937], ["Bi", "3a", 0, 0, 0.6072], ["Te", "3a", 0, 0, 0.1907], ["Te", "3a", 0, 0, 0.4045], ["Te", "3a", 0, 0, 0.9103], ["S", "3a", 0, 0, 0.3038], ["S", "3a", 0, 0, 0.689], ["S", "3a", 0, 0, 0.7979]], "relaxed_in": "r²SCAN+rVV10", "starting_structure": "a calculated one from the Materials Project"}, "ground_state": {"method": "r²SCAN+rVV10", "program": "dft", "energy_above_hull_meV_per_atom": 14, "magnetic_order": "none"}, "notes_on_the_results": {"notes": ["The gradients are for atoms at rest. Vzz is the tensor's principal value of largest size. A coupling is the size of eQVzz/h, for the isotope's tabulated quadrupole moment Q (Stone, IAEA, INDC(NDS)-0833, 2021, and for Bi arXiv:2503.19488). A site's number counts its element's sites in the structure's order.", "By Löwdin's projections in the DFT code, Bi1's p orbital along the axis of Vzz holds 0.72 electrons, and the two across it 0.73 each on average; Bi2's p orbital along the axis of Vzz holds 0.83 electrons, and the two across it 0.83 each on average; Bi3's p orbital along the axis of Vzz holds 0.82 electrons, and the two across it 0.83 each on average. These counts move charge from anions to cations, so they compare only between sites with like neighbours, and to about 0.03 electron. In our tests an imbalance of under 0.2 electron followed the gradient poorly."]}, "run_times": {"this_property": ["r²SCAN+rVV10 single point with electric field gradients (10 atoms, 1,600 k-points): 98 s on 4 vCPUs (Intel Xeon).", "r²SCAN+rVV10 single point with electric field gradients on a coarser k-mesh as a check (10 atoms, 675 k-points): 50 s on 4 vCPUs (Intel Xeon).", "r²SCAN+rVV10 single point (10 atoms, 169 k-points): 27 s on 4 vCPUs (AMD EPYC).", "Together these used 12 vCPU-minutes."]}}